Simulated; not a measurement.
{"formula": "Y2InB2", "space_group": "Cmmm", "property": "electric field gradients and quadrupole couplings", "method": {"name": "r²SCAN", "program": "dft", "known_error": "In our tests on 74 crystals, 83 quadrupole couplings of various elements lay typically 10% from the measured ones, and within 25% four times in five, though small ones can be far off."}, "notes": ["The gradients are for atoms at rest. Vzz is the tensor's principal value of largest size. A coupling is the size of eQVzz/h, for the isotope's tabulated quadrupole moment Q (Stone, IAEA, INDC(NDS)-0833, 2021).", "Spin–orbit coupling is left out, which can move the gradients at and beside In. In our tests it moved some heavy elements' by next to nothing, and Bi's in Bi₂Se₃ by over half."], "caution": "Some of these results are doubtful; see the notes after them.", "structure": {"cell": {"a": 3.202, "b": 15.92, "c": 3.608}, "sites": [["Y", "4i", 0, 0.148, 0], ["In", "2c", 0.5, 0, 0.5], ["B", "4j", 0, 0.2664, 0.5]], "relaxed_in": "r²SCAN", "starting_structure": "a calculated one from the Open Quantum Materials Database"}, "values": {"sites": {"Y": {"Vzz_1e21_V_per_m2": 5.19, "asymmetry": 0.16}, "In": {"Vzz_1e21_V_per_m2": -9.29, "asymmetry": 0.07, "Vzz_axis": "along b", "isotope": "115In", "quadrupole_coupling_size_MHz": 173, "highest_NQR_line_MHz": 28.9}, "B": {"Vzz_1e21_V_per_m2": -1.17, "asymmetry": 0.33, "isotope": "11B", "quadrupole_coupling_size_MHz": 1.15, "highest_NQR_line_MHz": 0.584}}}, "ground_state": {"method": "r²SCAN", "program": "dft", "energy_above_hull_meV_per_atom": 56, "magnetic_order": "none"}, "notes_on_the_results": {"notes": ["By Löwdin's projections, In's p orbital along the axis of Vzz holds 0.86 electrons, and the two across it 0.72 each on average. These counts move charge from anions to cations, so they compare only between sites with like neighbours, and to about 0.03 electron. In our tests an imbalance of under 0.2 electron followed the gradient poorly.", "At Y and B, a coarser mesh of k-points may change the gradient by up to a quarter, or by 0.04 × 10²¹ V/m² where it is small."]}, "run_times": {"this_property": ["r²SCAN single point with electric field gradients (5 atoms, 4,480 k-points): 9 s on 16 vCPUs (AMD EPYC).", "r²SCAN single point with electric field gradients (5 atoms, 1,980 k-points): 18 s on 4 vCPUs (AMD EPYC).", "r²SCAN single point (5 atoms, 1,050 k-points): 14 s on 4 vCPUs (AMD EPYC).", "Together these used 4.5 vCPU-minutes."]}}